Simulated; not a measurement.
{"formula": "Cs3Nb2AsSe11", "space_group": "Cc", "property": "the paramagnet's gap, local moments and mass enhancement, from its d electrons' repulsion", "method": {"name": "DFT+DMFT, starting from the crystal as relaxed in r²SCAN+rVV10", "program": "w2dynamics 1.1.5; Quantum ESPRESSO 7.5; TRIQS 4.0.2", "settings": {"double_counting": "fixed", "kelvin": 600, "anion_u": true}, "run_in": "r²SCAN+DMFT at 600 K with a fixed double counting", "by_quantity": ["band gap: r²SCAN+DMFT at 600 K with a fixed double counting, paramagnetic"], "in_general": "Dynamical mean-field theory solves open d shells' density–density repulsion by quantum Monte Carlo, without magnetic order, spin–orbit coupling or correlations between atoms. It starts from DFT, with a fixed U lowering anions' p levels. U is from linear response (±0.5 eV), and J 70% of the atom's. Gaps are mostly within 1 eV of measurement (Fe₂O₃'s is nearly doubled), γ within about threefold. Some Mott insulators stay metallic. Its bands are r²SCAN's, or PBEsol's if that loop fails, lets a d count run away or loses a high spin. In our tests its gaps on r²SCAN's and PBEsol's bands differed by up to about 0.8 eV, either way. On r²SCAN's its γ was lower in 9 of 10 metals, typically by 15%, and so further below measurement in 8. On r²SCAN's bands over a third of the high-spin oxides of Mn, Fe and Co didn't settle, and so got no values. On PBEsol's, the fluoride MnF₂'s gap is 2 to 4 eV too narrow. Quantum ESPRESSO gives the bands and U. TRIQS gives the orbitals and lattice sums, and w2dynamics the Monte Carlo, which TRIQS repeats. Our own scripts run the loop, fit the self-energy, and derive gaps, masses and γ.", "caveats": ["A broad band may give none, though it holds many states. The gap is found from a self-energy that is continued from imaginary frequencies, so gaps that differ by under about 0.4 eV may differ only by noise.", "Hund's coupling, the double counting and the use of a U on anions were chosen here to suit measured gaps, masses and heat capacities, perhaps including this crystal's."]}, "structure": {"cell": {"a": 15.275, "b": 13.748, "c": 10.223, "beta": 98.51}, "sites": [["Cs", "4a", 0, 0.0682, 0], ["Cs", "4a", 0.1064, 0.4217, 0.7595], ["Cs", "4a", 0.2501, 0.0761, 0.6695], ["Nb", "4a", 0.1967, 0.2325, 0.2742], ["Nb", "4a", 0.3784, 0.2998, 0.0877], ["As", "4a", 0.4628, 0.1658, 0.8279], ["Se", "4a", 0.0268, 0.1659, 0.6712], ["Se", "4a", 0.0874, 0.31, 0.0856], ["Se", "4a", 0.1132, 0.3379, 0.4324], ["Se", "4a", 0.1305, 0.0868, 0.3299], ["Se", "4a", 0.2024, 0.2122, 0.0195], ["Se", "4a", 0.2929, 0.4608, 0.029], ["Se", "4a", 0.3005, 0.4055, 0.2478], ["Se", "4a", 0.3229, 0.2586, 0.4736], ["Se", "4a", 0.3638, 0.1716, 0.2918], ["Se", "4a", 0.3907, 0.1115, 0.013], ["Se", "4a", 0.3954, 0.3221, 0.8352]], "relaxed_in": "r²SCAN+rVV10", "starting_structure": "a measured one from the Crystallography Open Database"}, "values": {"paramagnet's_state_by_DMFT_(insulator_semimetal_bad_metal_damped_metal_or_Fermi_liquid)": "insulator", "paramagnet's_gap_by_DMFT_in_eV": 1.8, "magnetic_ions'_share_of_the_states_at_the_poorer_edge_of_the_gap_by_DMFT_taken_as_0_if_there_is_no_gap_or_a_wide_band_sets_it_in_%": 0, "mass_enhancement_by_DMFT": null, "electronic_heat_capacity_coefficient_γ_by_DMFT_per_formula_unit_in_mJ/(mol_K²)": null, "paramagnet's_largest_lasting_local_moment_along_one_axis_by_DMFT_in_μB": 0, "largest_instantaneous_local_moment_along_one_axis_by_DMFT_in_μB": 1.63}, "notes_on_the_results": {"notes": ["DFT+DMFT of the paramagnet at 600 K, by w2dynamics and TRIQS on Quantum ESPRESSO's r²SCAN bands without spin (with a GGA's pseudopotentials). A fixed U, from linear response in other compounds, acts on the p shells: 2 eV on As and 3 eV on Se. The d shells have U from linear response in PBEsol and J at 70% of the free atom's: 2.9 and 0.48 eV for Nb1; 2.9 and 0.48 eV for Nb2. The double counting is fixed at the bands' own d counts, which holds the shells near those, in place of the density's feedback.", "The paramagnet is an insulator, with a gap of 1.8 eV, where the bands have a gap of 1.8 eV. In their nearest 0.5 eV, the main bodies of states are 2% Nb1 d and 3% Nb2 d on the filled side and 31% Nb1 d and 25% Nb2 d on the empty one.", "Nb1's d shell holds 3.64 electrons with its share of the bonds (3.67 in the bands), and that number fluctuates by ±1.15. Electrons in each orbital: 0.64; 0.65; 0.77; 0.78; 0.80.", "Nb1's moment is 1.63 μB at any instant, as a root mean square along one axis, and 0.00 μB of that lasts rather than being screened. Its d states peak at about −2.5, +1.3 and +3.0 eV from the middle of the gap.", "Nb2's d shell holds 3.59 electrons with its share of the bonds (3.63 in the bands), and that number fluctuates by ±1.14. Electrons in each orbital, lowest level first: 0.63; 0.68; 0.69; 0.79; 0.81.", "Nb2's moment is 1.63 μB at any instant, as a root mean square along one axis, and 0.00 μB of that lasts rather than being screened. Its d states peak at about −2.9, +1.4 and +3.1 eV from the middle of the gap. Peaks that lie over 1 eV away are rough, and may merge. A broad band may give none, though it holds many states. The gap is found from a self-energy that is continued from imaginary frequencies, so gaps that differ by under about 0.4 eV may differ only by noise."]}, "run_times": {"this_calculation": ["Quantum ESPRESSO, DFPT@PBEsol linear-response Hubbard U with its ground state (34 atoms, 2 perturbed atoms, coarse k- and q-meshes): 70 min on 16 vCPUs (AMD EPYC)."]}}